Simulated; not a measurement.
{"formula": "Ba4InNbO8", "space_group": "Cmmm", "property": "spin–orbit splittings at the band edges", "method": {"name": "r²SCAN with spin–orbit coupling", "program": "dft", "known_error": "In our tests on 11 semiconductors with no atom heavier than tellurium, r²SCAN's split-off energies were typically 5% under the measured ones (in Carrier and Wei, arXiv:cond-mat/0403409), while its gaps are usually too narrow, and its spin splittings have had only one test against measurement (Sakano et al., arXiv:1205.3005)."}, "notes": ["The bands, and so the gap, were made self-consistent with spin–orbit coupling, with no atom moved.", "The crystal has an inversion, which with time reversal keeps every level twofold, so no band's spins are split.", "Coordinates of k are in the reciprocal axes of the conventional cell.", "The remaining notes are on the crystal's structure and ground state.", "In a wide-gap oxide of Ti, V, Nb, Ta, Mo or W, the gap in r²SCAN is typically 0 to 15% below the measured edge of absorption, by our tests."], "values": {"r²SCAN_gap_without_the_coupling_eV": 3.62, "r²SCAN_gap_with_the_coupling_eV": 3.62, "valence_top_at": "zone-boundary point k = (0, 1, 0.5)", "conduction_bottom_at": "zone-boundary point k = (0, 0, 0.5)", "valence_spin_splitting_meV": 0, "valence_spin_splitting_coefficient_α_eV_Å": 0, "conduction_spin_splitting_meV": 0, "conduction_spin_splitting_coefficient_α_eV_Å": 0}, "structure": {"cell": {"a": 5.885, "b": 13.357, "c": 5.899}, "sites": [["Ba", "4i", 0, 0.3535, 0], ["Ba", "4j", 0, 0.1455, 0.5], ["In", "2a", 0, 0, 0], ["Nb", "2c", 0.5, 0, 0.5], ["O", "4i", 0, 0.161, 0], ["O", "4j", 0, 0.3482, 0.5], ["O", "8o", 0.261, 0, 0.2637]], "relaxed_in": "r²SCAN", "starting_structure": "a guess, made by putting other elements into another crystal's structure, and relaxing or resizing it with learned potentials"}, "ground_state": {"method": "r²SCAN", "program": "dft", "energy_above_hull_meV_per_atom": 0, "magnetic_order": "none"}, "notes_on_the_results": {"notes": ["Without the coupling, neither edge is a threefold level that lies clear of the other bands, so no split-off energy is given."]}, "run_times": {"this_property": ["r²SCAN+SOC single point with band energies (14 atoms, 36 k-points, with a search for the band edges over many further k-points): 18 s on 16 vCPUs (AMD EPYC)."]}}